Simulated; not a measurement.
{"formula": "YbBiO4", "space_group": "P2/c", "property": "orbital make-up of the electronic states", "method": {"name": "r²SCAN, with Löwdin's projections of the states", "program": "our DFT code", "known_error": "In our tests on 61 crystals, our DFT code and VASP agreed within 0.05 eV on a centre and 1 point on a share nine times in ten, but another choice of orbitals often changes a share by 10 to 60% of itself, and typically moves a centre by 0.1 eV, or by 0.3 for an early metal's d and 0.7 for a metal's p."}, "notes": ["Our DFT code projects the states on free atoms' orbitals, made orthogonal by Löwdin's method, and our own script averages over energy, so counts and shares are approximate.", "A shell's centre is the mean energy of the middle 80% of its filled states, over all its element's atoms, and its marks are the means around their 10% and 90% points. Its count includes its share of the bonds, so a formally empty shell has one too.", "What a shell has below the lowest energy that is counted, as in the 2s bands of N, O and F, is left out, so its count can be short.", "Energies are from the valence-band top, and states are counted down to −12 eV, or −17 for Bi 6s. A shell may have gaps between its marks, so its centre is a mean and needn't be a level. Weight in a distant band can pull a mark far out, and the centre too.", "The shares of the highest filled and the lowest empty state are means over any states that are degenerate with them. Those within 0.3 eV can differ, since a flatter band nearby can outweigh that state.", "The rest of the states lies in shells that aren't named, such as most elements' outer s, or in no orbital, as between the atoms. Most metals' empty p shells aren't projected on, so their neighbours' counts and shares take in part of that weight.", "The d shell of Yb is wide enough to take in part of the neighbours' states, so its weight in the filled states can be too high.", "These states are calculated without spin–orbit coupling, which would split Bi 6p and Yb 4f, and could mix or swap the make-up of the band edges.", "The remaining notes are on the crystal's structure and ground state.", "r²SCAN binds trivalent Yb too weakly, by about 0.6 eV for each Yb atom beyond its usual error, and divalent YbCl₂ by 0.4, in our tests against measurement. It also puts Yb's filled 4f levels too high, which narrows the gap of a compound of divalent Yb or closes it.", "The ground state's two gaps alone don't show whether spin–orbit coupling has inverted the bands.", "Beside the open 4f shell of trivalent Ce, Eu or Yb, the gap in r²SCAN usually opens at the 4f levels, and was 4 to 8 times too narrow in our tests on five oxides.", "With spin–orbit coupling a gap in r²SCAN is usually too narrow, unless the bands are inverted, so it needn't be nearer the real one than the gap without.", "r²SCAN can choose the wrong magnetic order, or give one to a crystal that really has none."], "values": {"filled_shells": {"Yb 5d": {"electrons_per_atom": 1.1, "centre_eV": -3.03, "lower_mark_eV": -5.6, "upper_mark_eV": -1.2}, "Yb 4f": {"electrons_per_atom": 13.0, "centre_eV": -1.29, "lower_mark_eV": -2.3, "upper_mark_eV": -0.2}, "Bi 6s": {"electrons_per_atom": 1.0, "centre_eV": -8.9, "lower_mark_eV": -9.7, "upper_mark_eV": -6.7}, "Bi 6p": {"electrons_per_atom": 1.1, "centre_eV": -4.22, "lower_mark_eV": -5.0, "upper_mark_eV": -2.4}, "O 2p": {"electrons_per_atom": 4.9, "centre_eV": -2.35, "lower_mark_eV": -4.9, "upper_mark_eV": -0.8}}, "shares_within_0.3_eV_of_the_valence_band_top_percent": {"Yb 4f": 78, "O 2p": 21, "the rest": 1}, "shares_within_0.3_eV_of_the_conduction_band_bottom_percent": {"Yb 4f": 77, "O 2p": 14, "Bi 6s": 5, "Yb 5d": 1, "the rest": 3}, "shares_of_the_highest_filled_state_percent": {"O 2p": 50, "Yb 4f": 48, "the rest": 1}, "shares_of_the_lowest_empty_state_percent": {"O 2p": 54, "Bi 6s": 21, "Yb 5d": 1, "Yb 4f": 1, "the rest": 23}}, "structure": {"cell": {"a": 5.208, "b": 5.421, "c": 5.402, "beta": 93.16}, "sites": [["Yb", "2e", 0, 0.2397, 0.25], ["Bi", "2f", 0.5, 0.7262, 0.25], ["O", "4g", 0.2433, 0.0505, 0.5603], ["O", "4g", 0.249, 0.4551, 0.973]], "relaxed_in": "r²SCAN", "starting_structure": "a guess, made by putting other elements into another crystal's structure, and relaxing or resizing it with learned potentials"}, "ground_state": {"method": "r²SCAN", "program": "our DFT code", "energy_above_hull_meV_per_atom": 0, "magnetic_order": "antiferromagnetic"}, "run_times": {"this_property": ["Our DFT code, r²SCAN single point with density of states (12 atoms, 6×6×6 k-mesh, 1,210-point k-mesh for the density of states, spin-polarised): 5.6 min on 16 vCPUs (Intel Xeon)."]}}